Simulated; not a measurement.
{"material": "amorphous AlNdO₃ on 4H-SiC", "family": "amorphous insulators on GaN and silicon carbide", "design": {"channel": "4H-SiC", "host": "Al", "guest": "Nd", "share": 0.5, "nitrogen": 0}, "what": "one periodic stack of amorphous AlNdO₃ and 4H-SiC(0001), with two interfaces", "formula": "Al20Nd20C120H24O72Si120", "method": "Quenched from the melt with the learned potential PET-MAD, and partly relaxed in r²SCAN (our DFT code) with the channel's inner planes held. The barriers use this stack's line-up, HSE06 edges for the channel, and dielectric-dependent PBE0 edges for the vibrating glass. The channel is two mirrored halves, whose backs are capped with hydrogen and face each other across a gap.", "check_against_measurements": {"summary": "Barriers for holes were compared with 18 photoemission values from three groups, mostly of simple oxides on GaN. A change of insulator within one group's values was 0.63 eV off, against 1.03 eV for predicting no change, but among the metal oxides alone it was hardly better than predicting no change. Barriers for electrons failed the same check (1.6 eV off, no better than no change), and oxynitrides, the interface's own dipole and the other properties are unchecked.", "properties": {"barrier for holes": {"bar": "missed, with an error in a change of 0.63 eV, where 0.5 was allowed and predicting no change gives 1.03", "least_change_taken_as_resolved": "0.65 eV"}}, "failed": {"barrier for electrons": "an error in a change of 1.63 eV, against a bar of 0.50 and 1.60 for predicting no change"}}, "known_limit": "Against 12 measured cases on GaN and SiC, ten of this method's conduction edges were within about 0.8 eV, as often high as low. MgO's was about 3 eV too low, and that of an oxide of Al and Ti 1.5 eV too high. So a change in the barrier for electrons between insulators was no better than predicting none. Where our DFT code holds a lanthanide's 4f shell in the core, it uses pslibrary's PAW files with an added f projector. That projector was set by agreement with VASP, so a repeat in VASP isn't wholly independent.", "caveats": ["The learned potential treated Nd as La. DFT has Nd with its 4f shell in the core, so the edges leave out any 4f levels.", "By our own rule, a cell is partly crystallised if its cations' strongest Bragg peak is over half a perfect crystal's. Glassy ones have 0.15 to 0.4 of it, and some lie between.", "The hybrid's gaps of these glasses can miss those of real films by about 2 eV either way. Silica's is 9.9 eV against a measured 8.9 (Afanas'ev and Stesmans, 2000), and MgO's barriers on GaN are 2.3 eV for holes and 0.1 for electrons, against a measured 1.2 and 2.8 (Supardan and colleagues, 2019)."], "against_photoemission": "This very pair wasn't compared. In the check's Al₂O₃ on 4H-SiC, the insulator's conduction edge over the channel's valence edge is 0.82 eV below one group's measured value, and the barrier for holes is 0.71 eV above one group's measured value. In the check's Al₂Hf₂O₇ on 4H-SiC, the insulator's conduction edge over the channel's valence edge is 0.24 eV below one group's measured value, and the barrier for holes is 1.01 eV above one group's measured value. This design may miss by another amount.", "quench_ps": 13.8, "partly_crystallised": false, "strongest_bragg_peak_of_the_cations": 0.282, "barriers_ev": {"electrons": 1.334, "holes": 1.615}, "r2scan_gap_at_one_k_point_ev": 2.615, "largest_force_left_ev_angstrom": 0.157, "structure_from_learned_potential": {"lattice_angstrom": [[9.228, 5.328, 0.0], [-9.228, 5.328, 0.0], [0.0, 0.0, 45.657]], "sites_fractional": [["Si", 0.9945, 0.4959, 0.6027], ["Si", 0.1685, 0.8391, 0.6014], ["Si", 0.0036, 0.0048, 0.597], ["Si", 0.167, 0.3314, 0.5995], ["Si", 0.3335, 0.6647, 0.6025], ["Si", 0.3394, 0.1676, 0.599], ["Si", 0.498, 0.4994, 0.6002], ["Si", 0.672, 0.8356, 0.6009], ["Si", 0.5009, 0.9997, 0.6009], ["Si", 0.6652, 0.3335, 0.5989], ["Si", 0.8359, 0.6695, 0.5998], ["Si", 0.8322, 0.1657, 0.6001], ["C", 0.1653, 0.6659, 0.5895], ["C", 0.3357, 0.9997, 0.5861], ["C", 0.1721, 0.1689, 0.5856], ["C", 0.3329, 0.5008, 0.5865], ["C", 0.5013, 0.832, 0.5886], ["C", 0.5013, 0.3364, 0.5857], ["C", 0.6668, 0.6665, 0.5872], ["C", 0.8333, 0.001, 0.5856], ["C", 0.6659, 0.1664, 0.5862], ["C", 0.8336, 0.5012, 0.5871], ["C", 0.0011, 0.8345, 0.5858], ["C", 1.0, 0.3336, 0.5872], ["Si", 0.1663, 0.6661, 0.5463], ["Si", 0.3338, 0.9997, 0.545], ["Si", 0.1679, 0.1673, 0.5445], ["Si", 0.3332, 0.5005, 0.5451], ["Si", 0.5, 0.8329, 0.5458], ["Si", 0.5001, 0.334, 0.5446], ["Si", 0.6666, 0.6666, 0.5452], ["Si", 0.8326, 1.0, 0.5446], ["Si", 0.6662, 0.1663, 0.545], ["Si", 0.8337, 0.5004, 0.5452], ["Si", 0.0002, 0.8331, 0.5447], ["Si", 1.0, 0.3339, 0.5454], ["C", 0.1667, 0.5, 0.5314], ["C", 0.3333, 0.8333, 0.5314], ["C", 0.1667, 1.0, 0.5314], ["C", 0.3333, 0.3333, 0.5314], ["C", 0.5, 0.6667, 0.5314], ["C", 0.5, 0.1667, 0.5314], ["C", 0.6667, 0.5, 0.5314], ["C", 0.8333, 0.8333, 0.5314], ["C", 0.6667, 1.0, 0.5314], ["C", 0.8333, 0.3333, 0.5314], ["C", 0.0, 0.6667, 0.5314], ["C", 0.0, 0.1667, 0.5314], ["Si", 0.1667, 0.5, 0.4899], ["Si", 0.3333, 0.8333, 0.4899], ["Si", 0.1667, 1.0, 0.4899], ["Si", 0.3333, 0.3333, 0.4899], ["Si", 0.5, 0.6667, 0.4899], ["Si", 0.5, 0.1667, 0.4899], ["Si", 0.6667, 0.5, 0.4899], ["Si", 0.8333, 0.8333, 0.4899], ["Si", 0.6667, 1.0, 0.4899], ["Si", 0.8333, 0.3333, 0.4899], ["Si", 0.0, 0.6667, 0.4899], ["Si", 0.0, 0.1667, 0.4899], ["C", 0.1667, 0.6667, 0.4761], ["C", 0.3333, 0.0, 0.4761], ["C", 0.1667, 0.1667, 0.4761], ["C", 0.3333, 0.5, 0.4761], ["C", 0.5, 0.8333, 0.4761], ["C", 0.5, 0.3333, 0.4761], ["C", 0.6667, 0.6667, 0.4761], ["C", 0.8333, 0.0, 0.4761], ["C", 0.6667, 0.1667, 0.4761], ["C", 0.8333, 0.5, 0.4761], ["C", 0.0, 0.8333, 0.4761], ["C", 0.0, 0.3333, 0.4761], ["Si", 0.1667, 0.6667, 0.4348], ["Si", 0.3333, 0.0, 0.4348], ["Si", 0.1667, 0.1667, 0.4348], ["Si", 0.3333, 0.5, 0.4348], ["Si", 0.5, 0.8333, 0.4348], ["Si", 0.5, 0.3333, 0.4348], ["Si", 0.6667, 0.6667, 0.4348], ["Si", 0.8333, 0.0, 0.4348], ["Si", 0.6667, 0.1667, 0.4348], ["Si", 0.8333, 0.5, 0.4348], ["Si", 0.0, 0.8333, 0.4348], ["Si", 0.0, 0.3333, 0.4348], ["C", 1.0, 0.5, 0.4211], ["C", 0.1667, 0.8333, 0.4211], ["C", 0.0, 0.0, 0.4211], ["C", 0.1667, 0.3333, 0.4211], ["C", 0.3333, 0.6667, 0.4211], ["C", 0.3333, 0.1667, 0.4211], ["C", 0.5, 0.5, 0.4211], ["C", 0.6667, 0.8333, 0.4211], ["C", 0.5, 1.0, 0.4211], ["C", 0.6667, 0.3333, 0.4211], ["C", 0.8333, 0.6667, 0.4211], ["C", 0.8333, 0.1667, 0.4211], ["Si", 1.0, 0.5, 0.3796], ["Si", 0.1667, 0.8333, 0.3796], ["Si", 0.0, 0.0, 0.3796], ["Si", 0.1667, 0.3333, 0.3796], ["Si", 0.3333, 0.6667, 0.3796], ["Si", 0.3333, 0.1667, 0.3796], ["Si", 0.5, 0.5, 0.3796], ["Si", 0.6667, 0.8333, 0.3796], ["Si", 0.5, 1.0, 0.3796], ["Si", 0.6667, 0.3333, 0.3796], ["Si", 0.8333, 0.6667, 0.3796], ["Si", 0.8333, 0.1667, 0.3796], ["C", 0.1667, 0.6667, 0.3658], ["C", 0.3333, 0.0, 0.3658], ["C", 0.1667, 0.1667, 0.3658], ["C", 0.3333, 0.5, 0.3658], ["C", 0.5, 0.8333, 0.3658], ["C", 0.5, 0.3333, 0.3658], ["C", 0.6667, 0.6667, 0.3658], ["C", 0.8333, 0.0, 0.3658], ["C", 0.6667, 0.1667, 0.3658], ["C", 0.8333, 0.5, 0.3658], ["C", 0.0, 0.8333, 0.3658], ["C", 0.0, 0.3333, 0.3658], ["H", 0.1667, 0.6667, 0.3424], ["H", 0.3333, 0.0, 0.3424], ["H", 0.1667, 0.1667, 0.3424], ["H", 0.3333, 0.5, 0.3424], ["H", 0.5, 0.8333, 0.3424], ["H", 0.5, 0.3333, 0.3424], ["H", 0.6667, 0.6667, 0.3424], ["H", 0.8333, 0.0, 0.3424], ["H", 0.6667, 0.1667, 0.3424], ["H", 0.8333, 0.5, 0.3424], ["H", 0.0, 0.8333, 0.3424], ["H", 0.0, 0.3333, 0.3424], ["Si", 0.0012, 0.5035, 0.0003], ["Si", 0.1705, 0.8357, 0.0014], ["Si", 0.0003, 0.0006, 0.0011], ["Si", 0.1668, 0.3332, 0.9975], ["Si", 0.3357, 0.6672, 0.0013], ["Si", 0.3329, 0.1685, 0.0005], ["Si", 0.502, 0.5006, 0.9993], ["Si", 0.6709, 0.8397, 0.001], ["Si", 0.5003, 0.0031, 0.001], ["Si", 0.6703, 0.3406, 0.9996], ["Si", 0.836, 0.6701, 0.0011], ["Si", 0.8311, 0.1666, 0.9985], ["C", 0.1686, 0.6682, 0.0142], ["C", 0.3347, 0.0022, 0.0142], ["C", 0.167, 0.1687, 0.0135], ["C", 0.3343, 0.4994, 0.0129], ["C", 0.502, 0.8365, 0.0136], ["C", 0.501, 0.3346, 0.0134], ["C", 0.6678, 0.6698, 0.0136], ["C", 0.8354, 0.0046, 0.0144], ["C", 0.6672, 0.1702, 0.013], ["C", 0.8362, 0.5038, 0.0142], ["C", 0.0034, 0.8347, 0.0141], ["C", 0.9993, 0.3341, 0.0118], ["Si", 0.1666, 0.6667, 0.0556], ["Si", 0.3336, 0.0005, 0.0557], ["Si", 0.1667, 0.1676, 0.055], ["Si", 0.3333, 0.4992, 0.0548], ["Si", 0.5005, 0.8339, 0.0555], ["Si", 0.5001, 0.3336, 0.055], ["Si", 0.6666, 0.6671, 0.0552], ["Si", 0.8338, 0.0013, 0.0555], ["Si", 0.6669, 0.1675, 0.055], ["Si", 0.8338, 0.5006, 0.0555], ["Si", 0.0006, 0.8334, 0.0556], ["Si", 0.9997, 0.333, 0.0544], ["C", 0.1667, 0.5, 0.0688], ["C", 0.3333, 0.8333, 0.0688], ["C", 0.1667, 1.0, 0.0688], ["C", 0.3333, 0.3333, 0.0688], ["C", 0.5, 0.6667, 0.0688], ["C", 0.5, 0.1667, 0.0688], ["C", 0.6667, 0.5, 0.0688], ["C", 0.8333, 0.8333, 0.0688], ["C", 0.6667, 1.0, 0.0688], ["C", 0.8333, 0.3333, 0.0688], ["C", 0.0, 0.6667, 0.0688], ["C", 0.0, 0.1667, 0.0688], ["Si", 0.1667, 0.5, 0.1103], ["Si", 0.3333, 0.8333, 0.1103], ["Si", 0.1667, 1.0, 0.1103], ["Si", 0.3333, 0.3333, 0.1103], ["Si", 0.5, 0.6667, 0.1103], ["Si", 0.5, 0.1667, 0.1103], ["Si", 0.6667, 0.5, 0.1103], ["Si", 0.8333, 0.8333, 0.1103], ["Si", 0.6667, 1.0, 0.1103], ["Si", 0.8333, 0.3333, 0.1103], ["Si", 0.0, 0.6667, 0.1103], ["Si", 0.0, 0.1667, 0.1103], ["C", 0.1667, 0.6667, 0.1241], ["C", 0.3333, 0.0, 0.1241], ["C", 0.1667, 0.1667, 0.1241], ["C", 0.3333, 0.5, 0.1241], ["C", 0.5, 0.8333, 0.1241], ["C", 0.5, 0.3333, 0.1241], ["C", 0.6667, 0.6667, 0.1241], ["C", 0.8333, 0.0, 0.1241], ["C", 0.6667, 0.1667, 0.1241], ["C", 0.8333, 0.5, 0.1241], ["C", 0.0, 0.8333, 0.1241], ["C", 0.0, 0.3333, 0.1241], ["Si", 0.1667, 0.6667, 0.1655], ["Si", 0.3333, 0.0, 0.1655], ["Si", 0.1667, 0.1667, 0.1655], ["Si", 0.3333, 0.5, 0.1655], ["Si", 0.5, 0.8333, 0.1655], ["Si", 0.5, 0.3333, 0.1655], ["Si", 0.6667, 0.6667, 0.1655], ["Si", 0.8333, 0.0, 0.1655], ["Si", 0.6667, 0.1667, 0.1655], ["Si", 0.8333, 0.5, 0.1655], ["Si", 0.0, 0.8333, 0.1655], ["Si", 0.0, 0.3333, 0.1655], ["C", 1.0, 0.5, 0.1791], ["C", 0.1667, 0.8333, 0.1791], ["C", 0.0, 0.0, 0.1791], ["C", 0.1667, 0.3333, 0.1791], ["C", 0.3333, 0.6667, 0.1791], ["C", 0.3333, 0.1667, 0.1791], ["C", 0.5, 0.5, 0.1791], ["C", 0.6667, 0.8333, 0.1791], ["C", 0.5, 1.0, 0.1791], ["C", 0.6667, 0.3333, 0.1791], ["C", 0.8333, 0.6667, 0.1791], ["C", 0.8333, 0.1667, 0.1791], ["Si", 1.0, 0.5, 0.2206], ["Si", 0.1667, 0.8333, 0.2206], ["Si", 0.0, 0.0, 0.2206], ["Si", 0.1667, 0.3333, 0.2206], ["Si", 0.3333, 0.6667, 0.2206], ["Si", 0.3333, 0.1667, 0.2206], ["Si", 0.5, 0.5, 0.2206], ["Si", 0.6667, 0.8333, 0.2206], ["Si", 0.5, 1.0, 0.2206], ["Si", 0.6667, 0.3333, 0.2206], ["Si", 0.8333, 0.6667, 0.2206], ["Si", 0.8333, 0.1667, 0.2206], ["C", 0.1667, 0.6667, 0.2344], ["C", 0.3333, 0.0, 0.2344], ["C", 0.1667, 0.1667, 0.2344], ["C", 0.3333, 0.5, 0.2344], ["C", 0.5, 0.8333, 0.2344], ["C", 0.5, 0.3333, 0.2344], ["C", 0.6667, 0.6667, 0.2344], ["C", 0.8333, 0.0, 0.2344], ["C", 0.6667, 0.1667, 0.2344], ["C", 0.8333, 0.5, 0.2344], ["C", 0.0, 0.8333, 0.2344], ["C", 0.0, 0.3333, 0.2344], ["H", 0.1667, 0.6667, 0.2578], ["H", 0.3333, 0.0, 0.2578], ["H", 0.1667, 0.1667, 0.2578], ["H", 0.3333, 0.5, 0.2578], ["H", 0.5, 0.8333, 0.2578], ["H", 0.5, 0.3333, 0.2578], ["H", 0.6667, 0.6667, 0.2578], ["H", 0.8333, 0.0, 0.2578], ["H", 0.6667, 0.1667, 0.2578], ["H", 0.8333, 0.5, 0.2578], ["H", 0.0, 0.8333, 0.2578], ["H", 0.0, 0.3333, 0.2578], ["O", 0.812, 0.3037, 0.8558], ["O", 0.0402, 0.2718, 0.7333], ["Al", 0.1431, 0.4301, 0.7087], ["Al", 0.5119, 0.1593, 0.6544], ["O", 0.964, 0.2197, 0.8253], ["Al", 0.1232, 0.8068, 0.7843], ["O", 0.0144, 0.5242, 0.9639], ["Nd", 0.5687, 0.8676, 0.6814], ["O", 0.6294, 0.473, 0.8446], ["O", 0.0366, 0.2709, 0.889], ["O", 0.6538, 0.1673, 0.7998], ["Nd", 0.6622, 0.5094, 0.6748], ["O", 0.9172, 0.9405, 0.914], ["O", 0.6561, 0.3268, 0.635], ["O", 0.8386, 0.8085, 0.8289], ["O", 0.8055, 0.1535, 0.9623], ["O", 0.0033, 0.0112, 0.6326], ["O", 0.3623, 0.1717, 0.6346], ["O", 0.4934, 0.0014, 0.9634], ["Al", 0.6081, 0.9863, 0.8856], ["O", 0.6086, 0.4655, 0.7767], ["O", 0.6835, 0.6735, 0.9241], ["O", 0.4518, 0.8277, 0.7252], ["O", 0.1644, 0.0857, 0.7223], ["O", 0.2989, 0.2011, 0.8397], ["Al", 0.8457, 0.3052, 0.6583], ["O", 0.2144, 0.9936, 0.7752], ["Al", 0.5694, 0.2082, 0.7144], ["Al", 0.9, 0.198, 0.8625], ["Nd", 0.1958, 0.817, 0.8752], ["O", 0.4551, 0.919, 0.8633], ["O", 0.6956, 0.4323, 0.9117], ["O", 0.8414, 0.6871, 0.6365], ["Al", 0.2703, 0.012, 0.7368], ["O", 0.6744, 0.2169, 0.6798], ["O", 0.9564, 0.8906, 0.6826], ["O", 0.3275, 0.6687, 0.9654], ["Al", 0.3225, 0.484, 0.6524], ["Nd", 0.8545, 0.3571, 0.9224], ["O", 0.6601, 0.1292, 0.9123], ["O", 0.9704, 0.0394, 0.7685], ["Nd", 0.064, 0.7137, 0.6766], ["Nd", 0.4351, 0.6135, 0.9222], ["O", 0.507, 0.8103, 0.8078], ["Al", 0.8613, 0.1963, 0.7166], ["Al", 0.8284, 0.8337, 0.9452], ["O", 0.6992, 0.8427, 0.6373], ["O", 0.6453, 0.7498, 0.7589], ["Al", 0.6485, 0.0046, 0.9432], ["Nd", 0.6087, 0.6537, 0.807], ["Al", 0.4251, 0.7623, 0.8425], ["Nd", 0.1784, 0.5059, 0.7912], ["Nd", 0.4364, 0.2393, 0.7941], ["Nd", 0.8824, 0.5928, 0.8334], ["Nd", 0.2716, 0.4108, 0.8561], ["Nd", 0.1863, 0.1289, 0.6715], ["Al", 0.8217, 0.2703, 0.8164], ["O", 0.5873, 0.3837, 0.7184], ["Nd", 0.1358, 0.1608, 0.9249], ["O", 0.1683, 0.8566, 0.6365], ["Al", 0.338, 0.0095, 0.9468], ["O", 0.4135, 0.1324, 0.6877], ["O", 0.9602, 0.3254, 0.6884], ["O", 0.6842, 0.8609, 0.9647], ["O", 0.9223, 0.4385, 0.7981], ["O", 0.8305, 0.6762, 0.9648], ["O", 0.3669, 0.3729, 0.8992], ["O", 0.194, 0.8375, 0.9639], ["O", 0.9496, 0.7007, 0.8769], ["O", 0.2831, 0.414, 0.6887], ["O", 0.2035, 0.6591, 0.9126], ["Al", 0.1195, 0.1755, 0.7492], ["O", 0.3242, 0.1479, 0.9647], ["O", 0.4835, 0.4947, 0.6367], ["O", 0.1993, 0.8431, 0.72], ["O", 0.5039, 0.0055, 0.6371], ["O", 0.8272, 0.1666, 0.6355], ["O", 0.2141, 0.7219, 0.7699], ["O", 0.3392, 0.6485, 0.639], ["O", 0.496, 0.6705, 0.8647], ["O", 0.858, 0.614, 0.7075], ["O", 0.1697, 0.6031, 0.6997], ["O", 0.766, 0.0168, 0.8677], ["Nd", 0.7691, 0.787, 0.878], ["O", 0.7699, 0.0077, 0.7124], ["Al", 0.6744, 0.5179, 0.9437], ["Nd", 0.4702, 0.5211, 0.7373], ["O", 0.1798, 0.3303, 0.6354], ["O", 0.3, 0.0258, 0.9109], ["O", 0.6079, 0.6752, 0.6945], ["O", 0.2356, 0.6329, 0.842], ["O", 0.7391, 0.2343, 0.7351], ["Nd", 0.5908, 0.9673, 0.7665], ["Al", 0.1764, 0.6691, 0.949], ["Al", 0.2628, 0.7168, 0.7314], ["O", 0.9393, 0.7194, 0.7727], ["O", 0.5148, 0.4998, 0.9635], ["O", 0.4574, 0.1034, 0.745], ["O", 0.9634, 0.4768, 0.6388], ["O", 0.3635, 0.4834, 0.8106], ["O", 0.6883, 0.3704, 0.9644], ["Al", 0.8652, 0.8574, 0.6499], ["O", 0.2842, 0.2928, 0.7655], ["Nd", 0.8617, 0.8425, 0.7318], ["O", 0.2587, 0.5371, 0.7419], ["Nd", 0.8063, 0.4789, 0.7521], ["Nd", 0.0422, 0.0149, 0.8138], ["Nd", 0.5186, 0.2913, 0.8772], ["O", 0.1122, 0.8211, 0.8229], ["O", 0.5761, 0.8672, 0.9154], ["O", 0.1657, 0.3257, 0.9621], ["O", 0.9854, 0.9807, 0.9658]]}, "structure_after_r2scan": {"lattice_angstrom": [[9.228, 5.328, 0.0], [-9.228, 5.328, 0.0], [0.0, 0.0, 45.657]], "sites_fractional": [["Si", 0.9931, 0.4955, 0.6033], ["Si", 0.1666, 0.8364, 0.602], ["Si", 0.0036, 0.0049, 0.5973], ["Si", 0.1658, 0.3307, 0.5997], ["Si", 0.3317, 0.6644, 0.6025], ["Si", 0.3365, 0.1661, 0.5994], ["Si", 0.4961, 0.4988, 0.6006], ["Si", 0.6706, 0.8358, 0.601], ["Si", 0.4984, 0.9988, 0.6012], ["Si", 0.6641, 0.3331, 0.6002], ["Si", 0.835, 0.6697, 0.6003], ["Si", 0.8314, 0.1652, 0.6005], ["C", 0.1639, 0.6648, 0.5893], ["C", 0.3336, 0.9986, 0.5863], ["C", 0.1708, 0.1685, 0.5856], ["C", 0.3318, 0.5002, 0.5865], ["C", 0.5002, 0.8321, 0.5886], ["C", 0.5003, 0.3355, 0.5864], ["C", 0.6655, 0.6661, 0.5876], ["C", 0.833, 0.0009, 0.5858], ["C", 0.6648, 0.1664, 0.5867], ["C", 0.8318, 0.5009, 0.5876], ["C", 0.0001, 0.8341, 0.5861], ["C", 0.9991, 0.3332, 0.5874], ["Si", 0.1659, 0.6658, 0.5465], ["Si", 0.3333, 0.9994, 0.5453], ["Si", 0.1678, 0.1671, 0.5446], ["Si", 0.3329, 0.5002, 0.5453], ["Si", 0.4999, 0.833, 0.546], ["Si", 0.5002, 0.3339, 0.5451], ["Si", 0.6663, 0.6664, 0.5455], ["Si", 0.8326, 0.0001, 0.5449], ["Si", 0.666, 0.1665, 0.5454], ["Si", 0.8332, 0.5002, 0.5456], ["Si", 0.0001, 0.8329, 0.545], ["Si", 0.9999, 0.3338, 0.5457], ["C", 0.1667, 0.5, 0.5314], ["C", 0.3333, 0.8333, 0.5314], ["C", 0.1667, 1.0, 0.5314], ["C", 0.3333, 0.3333, 0.5314], ["C", 0.5, 0.6667, 0.5314], ["C", 0.5, 0.1667, 0.5314], ["C", 0.6667, 0.5, 0.5314], ["C", 0.8333, 0.8333, 0.5314], ["C", 0.6667, 1.0, 0.5314], ["C", 0.8333, 0.3333, 0.5314], ["C", 0.0, 0.6667, 0.5314], ["C", 0.0, 0.1667, 0.5314], ["Si", 0.1667, 0.5, 0.4899], ["Si", 0.3333, 0.8333, 0.4899], ["Si", 0.1667, 1.0, 0.4899], ["Si", 0.3333, 0.3333, 0.4899], ["Si", 0.5, 0.6667, 0.4899], ["Si", 0.5, 0.1667, 0.4899], ["Si", 0.6667, 0.5, 0.4899], ["Si", 0.8333, 0.8333, 0.4899], ["Si", 0.6667, 1.0, 0.4899], ["Si", 0.8333, 0.3333, 0.4899], ["Si", 0.0, 0.6667, 0.4899], ["Si", 0.0, 0.1667, 0.4899], ["C", 0.1667, 0.6667, 0.4761], ["C", 0.3333, 0.0, 0.4761], ["C", 0.1667, 0.1667, 0.4761], ["C", 0.3333, 0.5, 0.4761], ["C", 0.5, 0.8333, 0.4761], ["C", 0.5, 0.3333, 0.4761], ["C", 0.6667, 0.6667, 0.4761], ["C", 0.8333, 0.0, 0.4761], ["C", 0.6667, 0.1667, 0.4761], ["C", 0.8333, 0.5, 0.4761], ["C", 0.0, 0.8333, 0.4761], ["C", 0.0, 0.3333, 0.4761], ["Si", 0.1667, 0.6667, 0.4348], ["Si", 0.3333, 0.0, 0.4348], ["Si", 0.1667, 0.1667, 0.4348], ["Si", 0.3333, 0.5, 0.4348], ["Si", 0.5, 0.8333, 0.4348], ["Si", 0.5, 0.3333, 0.4348], ["Si", 0.6667, 0.6667, 0.4348], ["Si", 0.8333, 0.0, 0.4348], ["Si", 0.6667, 0.1667, 0.4348], ["Si", 0.8333, 0.5, 0.4348], ["Si", 0.0, 0.8333, 0.4348], ["Si", 0.0, 0.3333, 0.4348], ["C", 1.0, 0.5, 0.4211], ["C", 0.1667, 0.8333, 0.4211], ["C", 0.0, 0.0, 0.4211], ["C", 0.1667, 0.3333, 0.4211], ["C", 0.3333, 0.6667, 0.4211], ["C", 0.3333, 0.1667, 0.4211], ["C", 0.5, 0.5, 0.4211], ["C", 0.6667, 0.8333, 0.4211], ["C", 0.5, 1.0, 0.4211], ["C", 0.6667, 0.3333, 0.4211], ["C", 0.8333, 0.6667, 0.4211], ["C", 0.8333, 0.1667, 0.4211], ["Si", 1.0, 0.5, 0.3796], ["Si", 0.1667, 0.8333, 0.3796], ["Si", 0.0, 0.0, 0.3796], ["Si", 0.1667, 0.3333, 0.3796], ["Si", 0.3333, 0.6667, 0.3796], ["Si", 0.3333, 0.1667, 0.3796], ["Si", 0.5, 0.5, 0.3796], ["Si", 0.6667, 0.8333, 0.3796], ["Si", 0.5, 1.0, 0.3796], ["Si", 0.6667, 0.3333, 0.3796], ["Si", 0.8333, 0.6667, 0.3796], ["Si", 0.8333, 0.1667, 0.3796], ["C", 0.1667, 0.6667, 0.3658], ["C", 0.3333, 0.0, 0.3658], ["C", 0.1667, 0.1667, 0.3658], ["C", 0.3333, 0.5, 0.3658], ["C", 0.5, 0.8333, 0.3658], ["C", 0.5, 0.3333, 0.3658], ["C", 0.6667, 0.6667, 0.3658], ["C", 0.8333, 0.0, 0.3658], ["C", 0.6667, 0.1667, 0.3658], ["C", 0.8333, 0.5, 0.3658], ["C", 0.0, 0.8333, 0.3658], ["C", 0.0, 0.3333, 0.3658], ["H", 0.1667, 0.6667, 0.3424], ["H", 0.3333, 0.0, 0.3424], ["H", 0.1667, 0.1667, 0.3424], ["H", 0.3333, 0.5, 0.3424], ["H", 0.5, 0.8333, 0.3424], ["H", 0.5, 0.3333, 0.3424], ["H", 0.6667, 0.6667, 0.3424], ["H", 0.8333, 0.0, 0.3424], ["H", 0.6667, 0.1667, 0.3424], ["H", 0.8333, 0.5, 0.3424], ["H", 0.0, 0.8333, 0.3424], ["H", 0.0, 0.3333, 0.3424], ["Si", 0.9991, 0.4997, 0.9996], ["Si", 0.1685, 0.8318, 0.0008], ["Si", 0.9984, 0.998, 0.0005], ["Si", 0.1647, 0.3296, 0.9971], ["Si", 0.3342, 0.6636, 0.0005], ["Si", 0.3304, 0.1645, 0.9996], ["Si", 0.4993, 0.4976, 0.9988], ["Si", 0.6699, 0.837, 0.0005], ["Si", 0.4981, 0.0006, 0.0005], ["Si", 0.6686, 0.3378, 0.9992], ["Si", 0.8339, 0.667, 0.0006], ["Si", 0.8288, 0.164, 0.9982], ["C", 0.1671, 0.665, 0.0138], ["C", 0.3326, 0.9991, 0.0139], ["C", 0.1655, 0.1656, 0.0132], ["C", 0.3326, 0.4968, 0.0127], ["C", 0.5005, 0.8339, 0.0131], ["C", 0.4988, 0.3316, 0.013], ["C", 0.666, 0.667, 0.0133], ["C", 0.834, 0.0023, 0.0142], ["C", 0.6652, 0.1677, 0.0128], ["C", 0.8348, 0.5014, 0.0139], ["C", 0.0017, 0.832, 0.0136], ["C", 0.9977, 0.3314, 0.0117], ["Si", 0.1663, 0.666, 0.0552], ["Si", 0.3332, 1.0, 0.0553], ["Si", 0.1665, 0.1669, 0.0547], ["Si", 0.333, 0.4987, 0.0545], ["Si", 0.5003, 0.8334, 0.055], ["Si", 0.4995, 0.3329, 0.0546], ["Si", 0.6662, 0.6666, 0.0549], ["Si", 0.8337, 0.0011, 0.0552], ["Si", 0.6665, 0.1671, 0.0547], ["Si", 0.8337, 0.5002, 0.0551], ["Si", 0.0004, 0.8329, 0.0552], ["Si", 0.9993, 0.3324, 0.0542], ["C", 0.1667, 0.5, 0.0688], ["C", 0.3333, 0.8333, 0.0688], ["C", 0.1667, 1.0, 0.0688], ["C", 0.3333, 0.3333, 0.0688], ["C", 0.5, 0.6667, 0.0688], ["C", 0.5, 0.1667, 0.0688], ["C", 0.6667, 0.5, 0.0688], ["C", 0.8333, 0.8333, 0.0688], ["C", 0.6667, 1.0, 0.0688], ["C", 0.8333, 0.3333, 0.0688], ["C", 0.0, 0.6667, 0.0688], ["C", 0.0, 0.1667, 0.0688], ["Si", 0.1667, 0.5, 0.1103], ["Si", 0.3333, 0.8333, 0.1103], ["Si", 0.1667, 1.0, 0.1103], ["Si", 0.3333, 0.3333, 0.1103], ["Si", 0.5, 0.6667, 0.1103], ["Si", 0.5, 0.1667, 0.1103], ["Si", 0.6667, 0.5, 0.1103], ["Si", 0.8333, 0.8333, 0.1103], ["Si", 0.6667, 1.0, 0.1103], ["Si", 0.8333, 0.3333, 0.1103], ["Si", 0.0, 0.6667, 0.1103], ["Si", 0.0, 0.1667, 0.1103], ["C", 0.1667, 0.6667, 0.1241], ["C", 0.3333, 0.0, 0.1241], ["C", 0.1667, 0.1667, 0.1241], ["C", 0.3333, 0.5, 0.1241], ["C", 0.5, 0.8333, 0.1241], ["C", 0.5, 0.3333, 0.1241], ["C", 0.6667, 0.6667, 0.1241], ["C", 0.8333, 0.0, 0.1241], ["C", 0.6667, 0.1667, 0.1241], ["C", 0.8333, 0.5, 0.1241], ["C", 0.0, 0.8333, 0.1241], ["C", 0.0, 0.3333, 0.1241], ["Si", 0.1667, 0.6667, 0.1655], ["Si", 0.3333, 0.0, 0.1655], ["Si", 0.1667, 0.1667, 0.1655], ["Si", 0.3333, 0.5, 0.1655], ["Si", 0.5, 0.8333, 0.1655], ["Si", 0.5, 0.3333, 0.1655], ["Si", 0.6667, 0.6667, 0.1655], ["Si", 0.8333, 0.0, 0.1655], ["Si", 0.6667, 0.1667, 0.1655], ["Si", 0.8333, 0.5, 0.1655], ["Si", 0.0, 0.8333, 0.1655], ["Si", 0.0, 0.3333, 0.1655], ["C", 1.0, 0.5, 0.1791], ["C", 0.1667, 0.8333, 0.1791], ["C", 0.0, 0.0, 0.1791], ["C", 0.1667, 0.3333, 0.1791], ["C", 0.3333, 0.6667, 0.1791], ["C", 0.3333, 0.1667, 0.1791], ["C", 0.5, 0.5, 0.1791], ["C", 0.6667, 0.8333, 0.1791], ["C", 0.5, 1.0, 0.1791], ["C", 0.6667, 0.3333, 0.1791], ["C", 0.8333, 0.6667, 0.1791], ["C", 0.8333, 0.1667, 0.1791], ["Si", 1.0, 0.5, 0.2206], ["Si", 0.1667, 0.8333, 0.2206], ["Si", 0.0, 0.0, 0.2206], ["Si", 0.1667, 0.3333, 0.2206], ["Si", 0.3333, 0.6667, 0.2206], ["Si", 0.3333, 0.1667, 0.2206], ["Si", 0.5, 0.5, 0.2206], ["Si", 0.6667, 0.8333, 0.2206], ["Si", 0.5, 1.0, 0.2206], ["Si", 0.6667, 0.3333, 0.2206], ["Si", 0.8333, 0.6667, 0.2206], ["Si", 0.8333, 0.1667, 0.2206], ["C", 0.1667, 0.6667, 0.2344], ["C", 0.3333, 0.0, 0.2344], ["C", 0.1667, 0.1667, 0.2344], ["C", 0.3333, 0.5, 0.2344], ["C", 0.5, 0.8333, 0.2344], ["C", 0.5, 0.3333, 0.2344], ["C", 0.6667, 0.6667, 0.2344], ["C", 0.8333, 0.0, 0.2344], ["C", 0.6667, 0.1667, 0.2344], ["C", 0.8333, 0.5, 0.2344], ["C", 0.0, 0.8333, 0.2344], ["C", 0.0, 0.3333, 0.2344], ["H", 0.1667, 0.6667, 0.2578], ["H", 0.3333, 0.0, 0.2578], ["H", 0.1667, 0.1667, 0.2578], ["H", 0.3333, 0.5, 0.2578], ["H", 0.5, 0.8333, 0.2578], ["H", 0.5, 0.3333, 0.2578], ["H", 0.6667, 0.6667, 0.2578], ["H", 0.8333, 0.0, 0.2578], ["H", 0.6667, 0.1667, 0.2578], ["H", 0.8333, 0.5, 0.2578], ["H", 0.0, 0.8333, 0.2578], ["H", 0.0, 0.3333, 0.2578], ["O", 0.8107, 0.2847, 0.8542], ["O", 0.0275, 0.2825, 0.7349], ["Al", 0.1321, 0.4354, 0.7094], ["Al", 0.4998, 0.1534, 0.6554], ["O", 0.9843, 0.2058, 0.8314], ["Al", 0.1269, 0.8092, 0.7852], ["O", 0.0101, 0.5163, 0.9631], ["Nd", 0.5808, 0.8931, 0.681], ["O", 0.6157, 0.4414, 0.8386], ["O", 0.0109, 0.2534, 0.8947], ["O", 0.7003, 0.1251, 0.7971], ["Nd", 0.6597, 0.5248, 0.6743], ["O", 0.9176, 0.9291, 0.913], ["O", 0.655, 0.3249, 0.637], ["O", 0.8259, 0.7828, 0.8285], ["O", 0.8006, 0.1497, 0.962], ["O", 0.0059, 0.013, 0.633], ["O", 0.3546, 0.1692, 0.6351], ["O", 0.4898, 0.9986, 0.963], ["Al", 0.5963, 0.9661, 0.8858], ["O", 0.5942, 0.4704, 0.7738], ["O", 0.6769, 0.6661, 0.9234], ["O", 0.4448, 0.8419, 0.7213], ["O", 0.1487, 0.0903, 0.7228], ["O", 0.267, 0.1835, 0.8398], ["Al", 0.8328, 0.3007, 0.6582], ["O", 0.1993, 0.9971, 0.7771], ["Al", 0.5549, 0.209, 0.7151], ["Al", 0.8857, 0.1758, 0.8658], ["Nd", 0.1858, 0.7992, 0.8752], ["O", 0.4436, 0.8981, 0.8634], ["O", 0.6786, 0.4191, 0.9108], ["O", 0.8405, 0.6899, 0.6373], ["Al", 0.2566, 0.0194, 0.7381], ["O", 0.6557, 0.1892, 0.6806], ["O", 0.9529, 0.898, 0.6832], ["O", 0.3245, 0.6597, 0.9645], ["Al", 0.3188, 0.4863, 0.6528], ["Nd", 0.8409, 0.3434, 0.9231], ["O", 0.6606, 0.1165, 0.9114], ["O", 0.9617, 0.0372, 0.7692], ["Nd", 0.0545, 0.7235, 0.6783], ["Nd", 0.4288, 0.6022, 0.9211], ["O", 0.4704, 0.7663, 0.8081], ["Al", 0.8481, 0.2042, 0.7181], ["Al", 0.8253, 0.8278, 0.9444], ["O", 0.6981, 0.8453, 0.6374], ["O", 0.6327, 0.7497, 0.7596], ["Al", 0.6428, 0.9962, 0.943], ["Nd", 0.5997, 0.6412, 0.8072], ["Al", 0.4149, 0.7378, 0.845], ["Nd", 0.2031, 0.5313, 0.7913], ["Nd", 0.4042, 0.2627, 0.7952], ["Nd", 0.8821, 0.5819, 0.8305], ["Nd", 0.2307, 0.3783, 0.8558], ["Nd", 0.1816, 0.1377, 0.672], ["Al", 0.8468, 0.2562, 0.8158], ["O", 0.5787, 0.3895, 0.7154], ["Nd", 0.1264, 0.1524, 0.9257], ["O", 0.1636, 0.8466, 0.637], ["Al", 0.3313, 0.001, 0.9457], ["O", 0.3991, 0.1355, 0.688], ["O", 0.947, 0.3259, 0.6887], ["O", 0.6848, 0.8582, 0.9642], ["O", 0.9447, 0.4309, 0.7992], ["O", 0.8258, 0.6709, 0.9642], ["O", 0.3459, 0.3607, 0.8979], ["O", 0.1911, 0.8296, 0.9634], ["O", 0.9382, 0.6794, 0.8755], ["O", 0.2723, 0.4161, 0.6892], ["O", 0.2001, 0.6498, 0.912], ["Al", 0.1023, 0.1808, 0.7495], ["O", 0.3181, 0.1397, 0.9638], ["O", 0.4805, 0.4947, 0.6373], ["O", 0.1862, 0.8497, 0.721], ["O", 0.4973, 0.0028, 0.6373], ["O", 0.8244, 0.1642, 0.6359], ["O", 0.2434, 0.7523, 0.7703], ["O", 0.3353, 0.6478, 0.6387], ["O", 0.5011, 0.6603, 0.8663], ["O", 0.8491, 0.6258, 0.7085], ["O", 0.1478, 0.6043, 0.7014], ["O", 0.7545, 0.9916, 0.8684], ["Nd", 0.7698, 0.7722, 0.8778], ["O", 0.7706, 0.015, 0.7142], ["Al", 0.668, 0.5109, 0.9431], ["Nd", 0.4656, 0.5273, 0.7351], ["O", 0.1801, 0.3291, 0.6356], ["O", 0.2878, 0.0097, 0.9097], ["O", 0.6055, 0.6853, 0.6944], ["O", 0.2259, 0.6095, 0.8449], ["O", 0.7287, 0.2508, 0.7346], ["Nd", 0.5603, 0.9334, 0.7688], ["Al", 0.1733, 0.6601, 0.9483], ["Al", 0.2594, 0.7279, 0.7303], ["O", 0.9413, 0.7048, 0.7749], ["O", 0.5095, 0.4953, 0.9629], ["O", 0.4429, 0.1174, 0.7465], ["O", 0.9584, 0.4741, 0.639], ["O", 0.3545, 0.4585, 0.8126], ["O", 0.6862, 0.3664, 0.9639], ["Al", 0.8646, 0.8626, 0.6501], ["O", 0.2684, 0.3068, 0.7638], ["Nd", 0.8526, 0.8515, 0.7316], ["O", 0.2618, 0.5524, 0.7413], ["Nd", 0.7912, 0.4831, 0.7502], ["Nd", 0.0278, 0.9997, 0.8139], ["Nd", 0.5025, 0.2919, 0.876], ["O", 0.1128, 0.8101, 0.824], ["O", 0.5572, 0.853, 0.9168], ["O", 0.1622, 0.3188, 0.9618], ["O", 0.9823, 0.9775, 0.9652]]}, "definitions": "The barrier for holes is the channel's valence edge less the insulator's, and that for electrons is the insulator's conduction edge less the channel's. By our own rule, the glass's valence edge passes over one filled level for every 20 anions, which in oxides usually puts it 0.2 to 0.7 eV under the highest, and with nitrogen can put it further. Its conduction edge passes over up to as many empty levels that are spread over fewer than ten atoms.", "run_times": ["r²SCAN and HSE06 on the channel's crystal in our DFT code (8 atoms): 8 s on 16 vCPUs (Intel Xeon).", "melt, quench and vibrations of the glass with PET-MAD, 6 runs (105 atoms): 1,451 to 5,442 s each on 4 vCPUs (AMD EPYC, Intel Xeon).", "r²SCAN relaxation of the glass in our DFT code, 6 runs (105 atoms): 212 to 627 s each on 16 vCPUs (AMD EPYC, Intel Xeon).", "levels of the glass in our DFT code, once with HSE06 and twice with dielectric-dependent PBE0, 6 runs (105 atoms): 181 to 451 s each on 16 vCPUs (AMD EPYC).", "melt and quench of the insulator on the channel with PET-MAD, 10 runs (280 atoms): 834 to 1,718 s each on 16 vCPUs (AMD EPYC).", "r²SCAN relaxation of the stack in our DFT code, 10 runs (376 atoms): 220 to 692 s each on 16 vCPUs (AMD EPYC, Intel Xeon)."]}